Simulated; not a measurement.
{"formula": "MnInGaF6", "space_group": "P312", "property": "surface energy and band edges", "of": {"face": "(0 0 0 1)", "termination": "half a plane of In, with 3 F at 1.84 Å beneath it as cut"}, "method": {"name": "r²SCAN+U (U = 1.7 eV on Mn) on a slab, with HSE06 for the band edges that are marked so", "program": "dft", "known_error": "Magnets with a gap are untested, and on ten faces of other crystals ionisation energies were on average 0.8 eV too low in r²SCAN and 0.4 eV off in HSE06, and up to 1.7 and 1.1 too low. No slab in those tests had a U."}, "notes": ["The slab was started in the crystal's magnetic order, and no other was tried at the face.", "The moments are sizes, for each element's outermost atoms, however deep those lie. Each is within a sphere whose radius is about 0.4 of its atom's shortest bond, so a change in that bond at the face changes the value by that alone.", "The cut leaves half of one plane on each side, and a face that ends in a whole plane can have very different values.", "The cut breaks 11.7 In–F (2.76 Å) bonds per nm², for the two new faces together.", "With a U, the d or f electrons at a face may have several states, and no other was sought.", "The slab is bare and stoichiometric. A learned potential (PET-OMat) chose its cut and starting positions, from which r²SCAN+U relaxed it, with its middle held. A reconstruction may have been missed.", "The remaining notes are on the crystal's structure and ground state.", "In our tests on five chlorides and bromides, the gap in r²SCAN with a U was up to 1.5 eV too narrow. We have tested no fluoride, whose gap may be several eV too narrow.", "r²SCAN+U can choose the wrong magnetic order, or give one to a crystal that really has none."], "caution": "Some of these results are doubtful; see the notes after them.", "structure": {"cell": {"a": 5.434, "c": 5.819}, "sites": [["Mn", "1a", 0, 0, 0], ["In", "1d", "1/3", "2/3", 0.5], ["Ga", "1e", "2/3", "1/3", 0], ["F", "6l", 0.3639, 0.0594, 0.8158]], "relaxed_in": "r²SCAN+U (U = 1.7 eV on Mn)", "starting_structure": "a calculated one from the Alexandria database", "slab": {"atoms": 54, "thickness_A": 17.5, "surface_cell": {"a": 5.43, "b": 9.41, "gamma": 90.0}}}, "values": {"surface_energy_J_per_m2": 0.093, "ionisation_energy_eV": 5.99, "electron_affinity_eV": 2.5, "ionisation_energy_hse06_eV": 6.39, "electron_affinity_hse06_eV": 2.07, "gap_at_face_eV": 3.48, "tensile_surface_stress_averaged_over_directions_N_per_m": 0.2, "outer_atoms_move_out_from_slab_middle_A": {"In": -0.42}, "moment_within_spheres_of_topmost_atoms_μB": {"Mn": 4.24}, "their_moment_within_spheres_in_the_crystal_μB": {"Mn": 4.28}}, "ground_state": {"method": "r²SCAN+U", "program": "dft", "energy_above_hull_meV_per_atom": 32, "magnetic_order": "ferromagnetic", "kind_of_order_is_decided_in_this_method": false}, "notes_on_the_results": {"notes": ["The face is weakly bound and r²SCAN+U lacks long-range dispersion forces, so its surface energy may be too low.", "The remaining notes are on the crystal's structure and ground state.", "The magnetic order is undecided, since the lowest states are too close to rank with confidence.", "The gap depends on the order: in r²SCAN+U and on the same k-points, another state, with opposed spins and no net moment, has a gap that is 0.21 eV wider."]}, "run_times": {"this_property": ["The learned potential PET-OMat, first guess at the structure, which DFT may not use (9 atoms): 10 s on 4 vCPUs (AMD EPYC).", "The learned potential PET-OMat, screening and relaxations of candidate slabs, 4 runs (at most 96 atoms): from 78 s (1 face) to 6.9 min (13 faces) on 16 vCPUs (AMD EPYC), summing to 14 min.", "r²SCAN+U relaxation in a fixed cell, 6 runs (spin-polarised, cell with vacuum): from 49 s (36 atoms, 6 k-points, 6 steps) to 3.5 min (117 atoms, 4 k-points, 7 steps) on 16 vCPUs (AMD EPYC), summing to 12 min.", "r²SCAN+U single point, 15 runs (spin-polarised): from 16 s (18 atoms, 60 k-points) to 7.0 min (144 atoms, 4 k-points, cell with vacuum) on 16 vCPUs (AMD EPYC), summing to 27 min.", "r²SCAN+U single point, 3 runs (spin-polarised): from 19 s (9 atoms, 84 k-points) to 43 s (18 atoms, 40 k-points) on 4 vCPUs (AMD EPYC), summing to 94 s.", "r²SCAN+U single point (144 atoms, 25 k-points, spin-polarised, cell with vacuum): 20 min on 32 vCPUs (AMD EPYC).", "r²SCAN+U single point with band energies, 3 runs (spin-polarised, cell with vacuum): from 1.7 min (54 atoms, 12 k-points, bands at 18 k-points) to 6.3 min (117 atoms, 6 k-points, bands at 12 k-points) on 16 vCPUs (AMD EPYC), summing to 13 min.", "r²SCAN+U single point with band energies (9 atoms, 4×4×4 k-mesh, bands at 1 k-point, spin-polarised): 7 s on 4 vCPUs (AMD EPYC).", "HSE06 single point with band energies (9 atoms, 4×4×4 k-mesh, bands at 2 k-points, spin-polarised): 33 s on 16 vCPUs (AMD EPYC).", "HSE06 single point, 3 runs (spin-polarised, cell with vacuum): from 2.4 min (36 atoms, 6 k-points) to 3.6 min (81 atoms, 2 k-points) on 16 vCPUs (AMD EPYC), summing to 9.4 min.", "Together these used 31 vCPU-hours.", "These runs were for 5 cuts of its faces together."]}}